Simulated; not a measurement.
{"formula": "Ca2PdPt4Ge3", "space_group": "P-4m2", "property": "band gap", "method": {"name": "HSE06, without phonons or spin–orbit coupling", "program": "dft", "known_error": "In our tests HSE06 closed several narrow gaps, of up to 0.3 eV, and an optical one of 0.75 eV. A zero can also be false where the real crystal has a lower symmetry."}, "structure": {"cell": {"a": 4.077, "c": 11.124}, "sites": [["Ca", "2g", 0, 0.5, 0.2428], ["Pd", "1a", 0, 0, 0], ["Pt", "1c", 0.5, 0.5, 0.5], ["Pt", "1d", 0, 0, 0.5], ["Pt", "2g", 0, 0.5, 0.8481], ["Ge", "1b", 0.5, 0.5, 0], ["Ge", "2g", 0, 0.5, 0.6343]], "relaxed_in": "r²SCAN", "starting_structure": "a calculated one from the Alexandria database"}, "values": {"band_gap_eV": 0.0, "band_gap_with_spin_orbit_eV": null}, "ground_state": {"method": "r²SCAN", "program": "dft", "energy_above_hull_meV_per_atom": 50, "band_gap_eV": 0.0, "band_gap_with_spin_orbit_eV": 0.0, "magnetic_order": "none"}, "notes_on_the_results": {"notes": ["HSE06 with spin–orbit coupling wasn't run, since so plain a metal would have no gap with it either."]}, "run_times": {"this_property": ["HSE06 single point with band energies (10 atoms, 147 k-points, bands at 9 k-points): 57 s on 16 vCPUs (AMD EPYC)."]}}